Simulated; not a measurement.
{"formula": "Cu2AsO5", "space_group": "Cmcm", "property": "refractive index and optical absorption", "method": {"name": "r²SCAN by independent particles, moved to HSE06's gap, without excitons, local fields, phonons or spin–orbit coupling", "program": "dft", "known_error": "We have no test on magnets, and in our tests on 54 other crystals with direct gaps over 1.2 eV, it missed the refractive index measured below the gap by 3% on average."}, "notes": ["HSE06 can hold up moments and open a false gap in a compound of more than divalent copper that is really a metal.", "The onsets share the error of HSE06's gap. In our tests on nine magnetic oxides of copper, HSE06's gap was always wider than the measured one, by 1.4 eV on average.", "The remaining notes are on the crystal's structure and ground state.", "r²SCAN can choose the wrong magnetic order, or give one to a crystal that really has none."], "caution": "Some of these results are doubtful; see the notes after them.", "structure": {"cell": {"a": 3.804, "b": 9.699, "c": 9.286}, "sites": [["Cu", "8f", 0, 0.1436, 0.077], ["As", "4c", 0, 0.8116, 0.25], ["O", "4c", 0, 0.2643, 0.25], ["O", "8f", 0, 0.064, 0.6146], ["O", "8f", 0, 0.3192, 0.6018]], "relaxed_in": "r²SCAN", "starting_structure": "a calculated one from the Alexandria database"}, "values": {"refractive_index_at_long_wavelengths": 3.09, "electronic_permittivity": 9.57, "refractive_index_at_589_nm": 2.94, "refractive_index_at_589_nm_by_polarisation": {"along a": 3.07, "along b": 2.98, "along c": 2.89}, "birefringence_at_long_wavelengths": 0.704, "birefringence_at_589_nm": 0.236, "abbe_number": null, "onset_of_direct_absorption_at_1_per_μm_eV": 1.12, "onset_above_band_gap_eV": 0.0, "onset_of_direct_absorption_at_10_per_μm_eV": 1.2, "direct_absorption_at_589_nm_per_μm": 31, "efficiency_of_an_ideal_solar_cell_0.5_μm_thick_by_direct_absorption_percent": 33.4}, "ground_state": {"method": "r²SCAN", "program": "dft", "energy_above_hull_meV_per_atom": 113, "magnetic_order": "antiferromagnetic"}, "notes_on_the_results": {"notes": ["Every transition is moved up by 0.81 eV, which makes the least direct gap 1.12 eV, as in HSE06. That is also its band gap.", "The transition across r²SCAN's least direct gap is weak: its Kane energy 2|p|²/m is 0.05 eV, as a mean over polarisations (0.01 along a, 0.12 along b and 0.00 along c). No transition at that point up to 3.0 eV higher has a mean Kane energy of 1 eV. But absorption is strong just above that gap, so the transition across the least direct gap doesn't describe the edge.", "Some polarisation reaches 1 per μm at 1.12 eV, and at 1.23 eV all of them do, a spread of 0.11 eV. By axis, it is first reached at 1.13 eV along a, 1.12 eV along b and 1.23 eV along c.", "Up to 8 eV, the mean ε₂, smoothed by 0.1 eV, has peaks of 9.3 at 1.4 eV, 12 at 2.5 eV and 4.0 at 4.8 eV.", "Light of 589 nm lies above the direct gap, so the index there is the real part of a complex one, which we haven't tested and which can change fast with the wavelength. The mean index doesn't rise from 656 nm to 486, where it is 3.23 and 2.67, so it has no Abbe number.", "Sunlight (AM1.5G) offers 43.7 mA/cm² above the band gap of 1.12 eV, of which a film 500 nm thick on a mirror, with no reflection at its front, absorbs 43.7. With only the radiative loss of a perfect absorber with that gap, a film's efficiency would be 33.4%. That is as uncertain as the absorption near the edge.", "The shift exceeds the gap that it corrects, so the strength of the absorption near the edge is uncertain. Where that absorption is strong, the index is uncertain too, even at long wavelengths. In a magnet one shift for all transitions is crude, and those within an ion's own shell, which colour many such crystals, are missing. Its magnetic order, with its orbitals, has less symmetry than the given structure, and so adds to any difference between polarisations. Domains, or warmth, would average that part out.", "The order of its spins splits polarisations that the given structure makes alike, so the spread of the onsets is unsure, and the birefringence may owe something to that order.", "The remaining notes are on the crystal's structure and ground state.", "Another structure of this formula, one from the Materials Project in space group P2_1/c, lies 75 meV per atom below the crystal.", "Without a U, the gap in r²SCAN of a compound with moments on an open d shell can be several times too narrow."]}, "run_times": {"this_property": ["HSE06 single point with band energies (32 atoms, 24 k-points, bands at 7 k-points, spin-polarised): 50 s on 16 vCPUs (AMD EPYC).", "r²SCAN single point with independent-particle optics (32 atoms, 108 k-points, 247 bands, k·p interpolation between the k-points, spin-polarised): 4.9 min on 16 vCPUs (Intel Xeon).", "r²SCAN single point with independent-particle optics (32 atoms, 108 k-points, 1 k-point for the optics, 36 empty bands, spin-polarised): 70 s on 16 vCPUs (Intel Xeon).", "Together these used 1.8 vCPU-hours."]}}